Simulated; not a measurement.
{"film": "borosilicate glass with four B to 15 Si", "gas": "NH₃", "method": "Plane-wave PAW DFT in VASP 6.6.1, at Γ, in fixed periodic cells with one neutral molecule or atom of the gas. The learned potential PET-MAD-S 1.6, with D3, proposed the sites and paths, and chose the optimiser's steps. Any structure here was then relaxed on r²SCAN+rVV10's own forces, with a cutoff of 400 eV and VASP's standard PAW datasets for most non-metals. Those settings also gave the vibrations, and leave multiple bonds such as N₂'s about 1% too long. Energies are single points at those structures, with more accurate datasets and a cutoff of 600 eV, in r²SCAN+rVV10, rev-vdW-DF2, PBE0-D3(BJ) and r²SCAN. The last lacks long-range dispersion, and any of them may prefer another site or path than the first's. Spin is assumed to be absent. Energies have no zero-point or thermal term, unless they say so.", "cells": "The film is modelled by 5 periodic cells, with no surface, which were chosen from 12 for a low energy and a wide gap. Each was built from chosen groups, with no dangling bond, by Wooten, Winer and Weaire's bond switching on our own rough springs, at a chosen 2.12 g/cm³, so its chemistry is assumed, and a deposited film has more defects. The learned potential PET-MAD-S 1.6 then relaxed each, with or without a brief anneal, and kept whichever of 40 or more local disturbances lowered it, and r²SCAN+rVV10 relaxed it to zero stress. This case tried 5 of them, with their atoms relaxed again in VASP.", "check_against_measurements": "This case has no verdict of its own. r²SCAN+rVV10's medians, with zero-point energy, were compared with measurements by marks that were set beforehand. Plain, melt-quenched amorphous SiO₂ passes, against silica glass. For He, Ne, H₂, O₂, Ar and N₂ the barriers to diffusion are off by 0.11 eV (14%) on average, and the permeabilities, at 200 to 1,000 °C, by a factor of 5. With Kr too, the permeabilities' activation energies are off by 0.16 eV (19%). Ar's barriers are too high, and O₂'s and N₂'s too low. SiO₂ of ordinary density that was built by bond switching is too open: its permeabilities are about 30 times too high, and their activation energies just miss their mark of 25%. A looser set of four barriers to diffusion, whose real films may differ from these cells, is off by 44%, and misses its mark of 35%. He's in amorphous ZrSiO₄ is within 1%, and water's is too low by under 10% in SiO₂ and by about a quarter in porous SiCOH, but H₂'s in hydrogenated carbon is six times too high. Against membranes that probably have pores or defects, with no mark, the activation energies of He and H₂ in SiC:H are six to eight times too high, and in the most methylated SiCOH, He's is about 20% too high and CO₂'s a third of the measured one. So a deposited film may pass a gas far more easily than these cells do.", "known_errors": "These are of the barrier to permeation in r²SCAN+rVV10, with percentages of the values' mean size. A case's cells scatter by 0.42 eV (37%) on average, as a standard deviation, so a median of five is itself rough. In cells of 22 films, nearly all of light elements, eight k-points or single points in a second code (our DFT code) each moved it by under 0.01 eV (under 1%) on average. Relaxing at the final settings moved it by 0.02 eV (1%), mostly through one cell that fell by a fifth. In the learned potential, eight copies of the cell with one molecule lowered it by 0.04 eV (3%) on average, and by up to 0.12 eV, in the 20 that converged. A harder search from another seed gave the same value, to 0.03 eV, in 24 of 28 cells, a lower one in two, a higher one in one, and no path in one. ", "film_alone": {"atoms_in_a_cell": {"Si": 30, "B": 8, "O": 72}, "density_g_per_cm3": 2.19, "median_gap_at_Γ_eV": {"r²SCAN+rVV10": 6.21, "rev-vdW-DF2": 5.44, "PBE0-D3(BJ)": 8.28, "r²SCAN": 6.35}}, "definitions": "A cell's path is the lowest that was found on which the gas can go on without end, in any one direction, through the periodic film. A window is a narrow place between two voids, and a top is a maximum of the energy along a path. The barrier to permeation is the highest top's energy minus the free gas's, and is negative where the whole path lies below that. The barrier to diffusion is that top's energy minus the cell's lowest site's, for a gas that has come to equilibrium among the sites. The gas has to stay whole, with no new covalent bond, though it may bind to a metal's ion, and H₂O, NH₃, HF and H₂ to any cation. Nothing here includes pinholes, cracks, grain boundaries, pores wider than a cell or transport after a reaction, any of which can carry far more in a real film. The potential searched the windows, dropping any hop in which the gas reacts, and it alone shows that a path joins up. DFT converged those of its tops that could be the highest, and their rivals, and then relaxed to both sides of the highest. A ring is a loop of the film's bonds at that top. The gas is followed in straight lines from the top to the minima on both sides, and may cross the smallest ring well before or after the top, which counts only if that ring is still whole. A larger ring is also named if one was found around the gas at the top. A top's lowest vibration is taken for the one along the path, and is left out. The gas's vibrations are harmonic, with the film held. One whose force constant is negative or under 0.05 eV/Å² is listed as soft, and is raised to that wherever it's used. The film's strain energy is that of its atoms as they stand, with the gas taken away, minus the relaxed film's. Two of the film's atoms count as bonded up to 0.33 Å beyond their covalent radii's sum, but not a metal to a metal, Si or Ge, nor two cations that only share an edge. A bond is listed as broken or made only if their distance also changes by more than 0.5 Å.", "cells_with_a_value": 5, "doubts": ["Some of these results are doubtful; see the notes after them."], "median_barrier_to_permeation_eV": {"r²SCAN+rVV10": 0.54, "rev-vdW-DF2": 0.64, "PBE0-D3(BJ)": 0.63, "r²SCAN": 0.78}, "methods_with_dispersion_agree_on_that": {"on_the_sign": true, "spread_eV": 0.1, "as_a_percent_of_r²SCAN+rVV10's": 19}, "median_barrier_to_diffusion_eV": {"r²SCAN+rVV10": 1.6, "rev-vdW-DF2": 1.67, "PBE0-D3(BJ)": 1.69, "r²SCAN": 1.61}, "r²SCAN+rVV10's_medians_with_the_gas's_zero-point_energy_eV": {"permeation": 0.67, "diffusion": 1.54}, "rough_permeability": {"about": "By transition-state theory at each cell's highest top alone: (kT/h) × (q_top/q_gas) × exp(−E/kT) × L²/(3V) ÷ RT. E is the barrier to permeation with no zero-point energy, L the path's repeat and V the cell's volume. q_top is the partition function of the gas's vibrations there, less the lowest, and q_gas the free ideal gas's in a unit volume, both from the bottoms of their wells. Every method takes r²SCAN+rVV10's vibrations. For a dilute gas, the flux through a film is this times the difference in pressure, divided by the thickness. It leaves out other paths and tops, tunnelling, the film's own motion and any change in the film on heating. It's therefore uncertain by a power of ten at best, and by many where the barrier is high, the film is cold or the cells differ. At 25 °C the median cell's lowest site would be half full at about 1e-2 Pa, above which the gas isn't dilute and this may not hold.", "median_log10_of_mol_per_m_s_Pa": {"25 °C": {"r²SCAN+rVV10": -26.6, "rev-vdW-DF2": -28.4, "PBE0-D3(BJ)": -28.1, "r²SCAN": -30.6}, "200 °C": {"r²SCAN+rVV10": -22.6, "rev-vdW-DF2": -23.7, "PBE0-D3(BJ)": -23.5, "r²SCAN": -25.1}, "400 °C": {"r²SCAN+rVV10": -20.5, "rev-vdW-DF2": -21.2, "PBE0-D3(BJ)": -21.1, "r²SCAN": -22.2}, "900 °C": {"r²SCAN+rVV10": -18.2, "rev-vdW-DF2": -18.6, "PBE0-D3(BJ)": -18.5, "r²SCAN": -19.2}}, "r²SCAN+rVV10's_in_each_cell": {"25 °C": [-14.9, -26.6, -31.8, -23.0, -28.6], "200 °C": [-14.9, -22.6, -25.9, -20.2, -23.9], "400 °C": [-14.8, -20.5, -22.9, -18.7, -21.4], "900 °C": [-14.6, -18.2, -19.7, -17.0, -18.8]}}, "by_cell": {"cell 1": {"search": "The potential tried 72 windows and relaxed 51 hops among 56 sites, in 44,933 force calls. The path repeats after 16.8 Å. DFT was run at 2 of its 8 tops, and at 3 of rival paths.", "highest_top": {"energy_above_the_free_gas_eV": {"r²SCAN+rVV10": -0.09, "rev-vdW-DF2": -0.01, "PBE0-D3(BJ)": 0.0, "r²SCAN": 0.14}, "r²SCAN+rVV10": {"it_is": "a converged saddle", "zero-point_energy_above_the_free_gas's_eV": 0.1, "gas's_wavenumbers_per_cm": [150, 200, 270, 430, 440, 1130, 1630, 1650, 3450, 3560, 3590], "gas's_bonds_Å": [1.016, 1.018, 1.02], "nearest_contacts_Å": "H···O 2.28, H···O 2.38, H···O 2.40, N···B 2.48, H···O 2.57, H···O 2.63", "gas's_Bader_charge": 0.04, "from_its_centre_to_the_untouched_film's_nearest_atom_Å": 2.02, "film's_largest_move_Å": "O 0.85", "film's_strain_energy_eV": 0.42, "film's_bonds_changed": "none", "gas's_atoms_from_its_centre_Å": "N 0.02 -0.06 0.01; H -0.31 0.39 0.86; H 0.74 0.54 -0.38; H -0.76 -0.05 -0.64", "film's_atoms_within_4_Å_of_that_centre": "B 1.38 -1.48 1.53; O 0.16 -1.84 2.05; O 2.00 -0.32 1.92; O 0.03 0.82 -2.70; O 1.10 2.65 -1.18; O -2.80 -1.18 -1.20; Si -0.02 2.38 -2.29; Si -0.94 -2.85 1.43; O 2.13 -2.41 0.85; O -2.34 -2.05 1.23; O -0.46 -3.55 0.06; O -1.46 2.81 -1.69; O 1.41 2.22 2.52; Si -0.03 -0.48 -3.65; O 1.04 -1.60 -3.17; Si 2.07 0.82 3.04; B -0.38 -3.56 -1.30; Si -3.51 -1.63 0.19; B 2.24 3.20 -0.72"}}, "barrier_to_diffusion_eV": {"r²SCAN+rVV10": 0.96, "rev-vdW-DF2": 1.02, "PBE0-D3(BJ)": 1.06, "r²SCAN": 0.97}, "the_step_across_that_top_in_r²SCAN+rVV10": {"gas's_move_Å": 3.0, "film's_largest_move_Å": 0.4, "smallest_ring_found_that_the_gas_passes_through": "Si₈B₂O₁₀", "top_above_the_minima_on_its_two_sides,_at_the_relaxations'_settings_eV": [1.02, 0.49]}}, "cell 2": {"search": "The potential tried 70 windows and relaxed 90 hops among 90 sites, in 71,776 force calls. The path repeats after 11.6 Å. DFT was run at 1 of its 6 tops, and at 3 of rival paths.", "highest_top": {"energy_above_the_free_gas_eV": {"r²SCAN+rVV10": 0.54, "rev-vdW-DF2": 0.64, "PBE0-D3(BJ)": 0.63, "r²SCAN": 0.78}, "r²SCAN+rVV10": {"it_is": "a converged saddle", "zero-point_energy_above_the_free_gas's_eV": 0.13, "gas's_wavenumbers_per_cm": [180, 300, 320, 450, 600, 1160, 1640, 1650, 3480, 3580, 3650], "gas's_bonds_Å": [1.011, 1.015, 1.019], "nearest_contacts_Å": "H···O 2.01, H···O 2.25, H···O 2.29, H···O 2.33, H···Si 2.48, H···O 2.49", "gas's_Bader_charge": 0.02, "from_its_centre_to_the_untouched_film's_nearest_atom_Å": 1.85, "film's_largest_move_Å": "O 1.26", "film's_strain_energy_eV": 0.77, "film's_bonds_changed": "none", "gas's_atoms_from_its_centre_Å": "N -0.06 0.00 -0.04; H -0.03 0.76 0.63; H 0.04 -0.86 0.49; H 0.79 0.09 -0.60", "film's_atoms_within_4_Å_of_that_centre": "O -0.13 -1.87 -1.56; Si -1.38 -0.94 -1.96; O -1.25 0.66 -2.32; O 0.33 0.07 2.82; O 0.47 -2.38 1.74; O -1.28 2.74 -0.55; O -1.11 2.15 2.03; O -2.76 -1.19 -1.11; O 0.97 3.05 0.69; Si -1.07 0.87 3.01; Si 1.10 -1.34 2.81; Si -0.65 3.15 0.85; Si -1.97 2.01 -1.81; O -2.26 -0.14 2.60; O 2.86 1.41 1.51; Si 0.69 -3.23 -1.68; O 2.64 -1.06 2.39"}}, "barrier_to_diffusion_eV": {"r²SCAN+rVV10": 1.59, "rev-vdW-DF2": 1.64, "PBE0-D3(BJ)": 1.69, "r²SCAN": 1.61}, "the_step_across_that_top_in_r²SCAN+rVV10": {"gas's_move_Å": 4.4, "film's_largest_move_Å": 1.1, "smallest_ring_found_that_the_gas_passes_through": "Si₇O₇", "top_above_the_minima_on_its_two_sides,_at_the_relaxations'_settings_eV": [0.71, 1.26]}}, "cell 3": {"search": "The potential tried 70 windows and relaxed 113 hops among 111 sites, in 68,593 force calls. The path repeats after 11.7 Å. DFT was run at 1 of its 6 tops, and at 14 of rival paths.", "highest_top": {"energy_above_the_free_gas_eV": {"r²SCAN+rVV10": 0.83, "rev-vdW-DF2": 0.85, "PBE0-D3(BJ)": 0.88, "r²SCAN": 1.07}, "r²SCAN+rVV10": {"it_is": "a converged saddle", "zero-point_energy_above_the_free_gas's_eV": 0.14, "gas's_wavenumbers_per_cm": [230, 300, 430, 530, 570, 1220, 1620, 1640, 3490, 3580, 3690], "gas's_bonds_Å": [1.007, 1.017, 1.017], "nearest_contacts_Å": "H···O 2.04, H···O 2.13, H···O 2.14, N···Si 2.35, H···Si 2.41, H···B 2.46", "gas's_Bader_charge": 0.05, "from_its_centre_to_the_untouched_film's_nearest_atom_Å": 2.19, "film's_largest_move_Å": "O 0.51", "film's_strain_energy_eV": 1.15, "film's_bonds_changed": "none", "gas's_atoms_from_its_centre_Å": "N 0.01 0.06 -0.03; H -0.96 -0.10 0.19; H 0.31 -0.72 -0.61; H 0.51 -0.04 0.85", "film's_atoms_within_4_Å_of_that_centre": "Si 0.44 2.23 -0.83; O 2.48 -0.51 0.18; O -0.58 2.49 0.44; O 1.94 1.60 -0.70; O -1.95 -1.32 -1.26; B 2.70 0.83 0.12; O -2.73 0.92 0.05; O -0.35 1.89 -2.21; Si -2.12 2.23 0.82; Si -3.19 -0.48 -0.63; O 0.07 -2.52 -2.29; Si -1.52 -2.42 -2.35; O 2.16 -3.06 0.33; Si 3.28 -1.89 0.26; O -2.26 2.06 2.41"}}, "barrier_to_diffusion_eV": {"r²SCAN+rVV10": 1.89, "rev-vdW-DF2": 1.88, "PBE0-D3(BJ)": 1.95, "r²SCAN": 1.92}, "the_step_across_that_top_in_r²SCAN+rVV10": {"gas's_move_Å": 4.6, "film's_largest_move_Å": 0.5, "smallest_ring_found_that_the_gas_passes_through": "Si₇BO₈", "top_above_the_minima_on_its_two_sides,_at_the_relaxations'_settings_eV": [1.29, 0.7]}}, "cell 4": {"search": "The potential tried 71 windows and relaxed 94 hops among 70 sites, in 66,825 force calls. The path repeats after 11.8 Å. DFT was run at 2 of its 9 tops, and at 8 of rival paths.", "highest_top": {"energy_above_the_free_gas_eV": {"r²SCAN+rVV10": 0.36, "rev-vdW-DF2": 0.47, "PBE0-D3(BJ)": 0.44, "r²SCAN": 0.61}, "r²SCAN+rVV10": {"it_is": "a converged saddle", "zero-point_energy_above_the_free_gas's_eV": 0.1, "gas's_wavenumbers_per_cm": [180, 250, 320, 370, 440, 1110, 1650, 1670, 3460, 3580, 3620], "gas's_bonds_Å": [1.014, 1.015, 1.02], "nearest_contacts_Å": "H···O 2.14, H···O 2.21, H···O 2.30, H···O 2.38, H···O 2.60, H···O 2.65", "gas's_Bader_charge": 0.03, "from_its_centre_to_the_untouched_film's_nearest_atom_Å": 1.77, "film's_largest_move_Å": "O 1.05", "film's_strain_energy_eV": 0.45, "film's_bonds_changed": "none", "gas's_atoms_from_its_centre_Å": "N -0.02 -0.05 0.04; H 0.68 0.57 0.44; H 0.37 -0.42 -0.83; H -0.79 0.55 -0.21", "film's_atoms_within_4_Å_of_that_centre": "O 1.47 -1.65 1.70; O -0.50 -2.66 0.78; B 0.85 -2.54 0.89; O -0.76 1.46 -2.32; O 0.22 2.83 -0.16; O 1.05 0.91 2.51; O -2.69 -1.07 0.54; Si -1.71 -1.88 1.52; O 0.06 -0.99 -2.94; O -1.19 -0.95 2.76; Si -1.22 0.02 -2.91; O -2.41 -0.55 -2.00; Si 0.12 2.69 -1.77; Si 1.80 -0.52 2.77; Si -3.48 -0.83 -0.82; O 1.65 2.50 -2.20; O 1.58 -3.48 0.21"}}, "barrier_to_diffusion_eV": {"r²SCAN+rVV10": 1.6, "rev-vdW-DF2": 1.67, "PBE0-D3(BJ)": 1.67, "r²SCAN": 1.59}, "the_step_across_that_top_in_r²SCAN+rVV10": {"gas's_move_Å": 4.2, "film's_largest_move_Å": 0.4, "smallest_ring_found_that_the_gas_passes_through": "Si₇BO₈", "top_above_the_minima_on_its_two_sides,_at_the_relaxations'_settings_eV": [1.65, 0.82]}}, "cell 5": {"search": "The potential tried 70 windows and relaxed 106 hops among 94 sites, in 74,694 force calls. The path repeats after 20.2 Å. DFT was run at 7 of its 14 tops, and at 9 of rival paths.", "highest_top": {"energy_above_the_free_gas_eV": {"r²SCAN+rVV10": 0.63, "rev-vdW-DF2": 0.78, "PBE0-D3(BJ)": 0.64, "r²SCAN": 0.91}, "r²SCAN+rVV10": {"it_is": "a converged saddle", "zero-point_energy_above_the_free_gas's_eV": 0.17, "gas's_wavenumbers_per_cm": [200, 390, 530, 770, 900, 1360, 1610, 1630, 3400, 3470, 3490], "gas's_bonds_Å": [1.021, 1.023, 1.024], "nearest_contacts_Å": "H···O 1.86, N···Si 1.89, H···O 2.22, H···O 2.24, H···O 2.27, H···O 2.39", "gas's_Bader_charge": 0.04, "from_its_centre_to_the_untouched_film's_nearest_atom_Å": 1.27, "film's_largest_move_Å": "O 1.37", "film's_strain_energy_eV": 2.75, "film's_bonds_changed": "none", "gas's_atoms_from_its_centre_Å": "N 0.01 0.06 -0.02; H 0.64 -0.13 0.75; H -0.94 -0.11 0.33; H 0.18 -0.64 -0.75", "film's_atoms_within_4_Å_of_that_centre": "Si 0.18 1.78 -0.80; O -0.59 0.96 -2.12; O 0.74 2.37 0.70; O -1.10 -2.28 0.95; O 1.59 0.42 2.26; O 1.65 1.90 -1.50; O 1.44 -2.04 1.54; Si 0.92 1.90 2.20; O -3.03 -1.10 -0.27; O -0.86 3.05 -0.97; O -0.53 1.63 2.84; Si 0.27 -3.10 1.22; O 1.91 -0.39 -2.74; Si -1.50 0.02 -3.02; O -1.14 -1.56 -2.93; Si 2.18 -1.03 2.56; Si -2.43 -2.56 0.06; O -3.27 1.46 -0.17; Si 2.08 1.22 -2.89; Si -3.65 0.17 -1.06; O 0.62 -3.84 -0.16; O -3.05 0.20 -2.56"}}, "barrier_to_diffusion_eV": {"r²SCAN+rVV10": 1.71, "rev-vdW-DF2": 1.8, "PBE0-D3(BJ)": 1.7, "r²SCAN": 1.74}, "the_step_across_that_top_in_r²SCAN+rVV10": {"gas's_move_Å": 2.5, "film's_largest_move_Å": 1.3, "smallest_ring_found_that_the_gas_passes_through": "Si₇O₇", "top_above_the_minima_on_its_two_sides,_at_the_relaxations'_settings_eV": [0.28, 0.3]}}}, "notes_on_the_results": {"doubts": ["The search in cell 2 stopped at its limit, so a lower path is more likely to have been missed there.", "The search in cell 3 stopped at its limit, so a lower path is more likely to have been missed there.", "The search in cell 4 stopped at its limit, so a lower path is more likely to have been missed there.", "The search in cell 5 stopped at its limit, so a lower path is more likely to have been missed there."]}, "run_times": ["r²SCAN+rVV10 relaxation and vibrations of the free gas, in VASP (4 atoms): 650 s on 16 vCPUs (Intel Xeon).", "single points in r²SCAN+rVV10, then rev-vdW-DF2, then r²SCAN, then PBE0-D3(BJ), in VASP, 16 runs (4 to 114 atoms): 165 to 2,305 s each on 16 vCPUs (AMD EPYC, Intel Xeon).", "r²SCAN+rVV10 relaxation of the film alone, in VASP, 15 runs (110 atoms): 258 to 2,828 s each on 16 vCPUs (AMD EPYC, Intel Xeon).", "the search for sites and paths with the learned potential PET-MAD-S 1.6, 5 runs (114 atoms): 9,184 to 11,622 s each on 16 vCPUs (AMD EPYC).", "r²SCAN+rVV10 relaxation of the gas at a site, in VASP, 17 runs (114 atoms): 166 to 1,709 s each on 16 vCPUs (AMD EPYC, Intel Xeon).", "r²SCAN+rVV10 search for the saddle at a top, in VASP, 50 runs (114 atoms): 304 to 3,501 s each on 16 vCPUs (AMD EPYC, Intel Xeon).", "r²SCAN+rVV10 relaxations from both sides of the highest top, in VASP, 5 runs (114 atoms): 1,602 to 2,489 s each on 16 vCPUs (AMD EPYC, Intel Xeon).", "single points in r²SCAN+rVV10, in VASP, 10 runs (110 atoms): 284 to 395 s each on 16 vCPUs (AMD EPYC, Intel Xeon).", "r²SCAN+rVV10 vibrations of the gas in the held film, in VASP, 10 runs (114 atoms): 1,119 to 2,317 s each on 16 vCPUs (AMD EPYC, Intel Xeon)."]}